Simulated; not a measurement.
{"formula": "LaIrPN", "space_group": "P4/nmm", "property": "Bader charges", "method": {"name": "r²SCAN, with Bader's analysis of the density", "program": "our DFT code", "known_error": "In our tests on over 100 crystals, our DFT code's and VASP's mean charges of an element differed by 0.01 e in the median, and by about 0.3 e at most, in perchlorates, where our DFT code's match a calculation with all the electrons."}, "notes": ["A Bader charge is not an oxidation state: in a salt it's usually smaller, and in an alloy it also counts how the atoms share the space.", "Our own script averages the atoms' charges, and gives any maximum of the density on a bond between two like atoms of a non-metal or metalloid to those atoms.", "Electrons between the atoms, as in an electride, count as an atom's unless the density has a maximum there.", "The values leave out spin–orbit coupling."], "structure": {"origin_choice": 2, "cell": {"a": 3.931, "c": 8.224}, "sites": [["La", "2c", 0.25, 0.25, 0.3349], ["Ir", "2a", 0.75, 0.25, 0], ["P", "2c", 0.25, 0.25, 0.84], ["N", "2c", 0.25, 0.25, 0.6367]], "relaxed_in": "r²SCAN", "starting_structure": "a calculated one from the Alexandria database"}, "values": {"mean_charges_e": {"La": 1.73, "Ir": -0.51, "P": 0.77, "N": -1.99}, "mean_basin_volumes_Å3": {"La": 19.9, "Ir": 17.5, "P": 10.6, "N": 15.5}}, "ground_state": {"method": "r²SCAN", "program": "our DFT code", "energy_above_hull_meV_per_atom": 0, "magnetic_order": "none"}, "run_times": {"this_property": ["Our DFT code, r²SCAN single point with Bader charges (8 atoms, 648 k-points): 21 s on 4 vCPUs (AMD EPYC)."]}}